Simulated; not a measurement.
{"formula": "NbZn3", "space_group": "Pm-3m", "property": "phonon spectrum", "method": {"name": "harmonic phonons by finite displacements in r²SCAN", "program": "The DFT code for the forces and phonopy 4.13 for the interpolation, with our own scripts for the force constants and sums", "known_error": "In our tests on crystals that r²SCAN makes metals without moments, the entropy at 298 K was typically 2% from the measured one and at worst 13% too low (13 crystals), the highest optical frequency at Γ, without any longitudinal shift, typically 4% and at worst 14% (14), and the zone's boundary wasn't tested."}, "notes": ["The force constants are from frozen waves at 5 distinct wavevectors, on a superlattice that is at least 11 Å across.", "The electrons are smeared by 0.15 eV, which weakens any anomaly that comes from the Fermi surface.", "The sums over the modes are given whether or not the crystal survives to each temperature, and leave out anharmonicity, thermal expansion and the electrons' part.", "The k-points can move a metal's low modes far: in our tests a denser mesh raised one by half in one metal, and made a large imaginary one real in another.", "An instability that the Fermi surface causes between the calculated wavevectors could be missed, as could a weak one to a uniform strain.", "The Debye temperature is that of a Debye spectrum with the same mean frequency, and can lie far from the usual one, which rests on the sound waves.", "The dispersion's lines are in the reciprocal axes of the conventional cell, and run from Γ up to the wave that doubles the primitive cell. A point with * is interpolated, which is least sure for the lowest branches, and can make a real mode imaginary."], "structure": {"cell": {"a": 3.901}, "sites": [["Nb", "1a", 0, 0, 0], ["Zn", "3c", 0, 0.5, 0.5]], "relaxed_in": "r²SCAN", "starting_structure": "a measured one from the Crystallography Open Database"}, "values": {"has_imaginary_modes": false, "highest_frequency_cm-1": 252, "optical_frequencies_at_gamma_cm-1": [148, 148, 148, 162, 162, 162, 249, 249, 249], "frequencies_at_zone_boundary_cm-1": {"R": [91, 91, 112, 112, 112, 153, 153, 153, 190, 252, 252, 252], "M": [105, 125, 131, 131, 145, 167, 172, 172, 206, 223, 232, 232], "X": [118, 118, 127, 127, 137, 172, 182, 182, 186, 195, 236, 236]}, "dispersion_cm-1": {"(ζ, 0, 0)": {"ζ = 0": [0, 0, 0, 148, 148, 148, 162, 162, 162, 249, 249, 249], "ζ = 1/8*": [39, 39, 55, 148, 148, 148, 164, 164, 164, 245, 247, 247], "ζ = 1/4*": [74, 74, 103, 145, 145, 150, 167, 170, 170, 233, 243, 243], "ζ = 3/8*": [101, 101, 133, 137, 137, 162, 170, 178, 178, 215, 238, 238], "ζ = 1/2": [118, 118, 127, 127, 137, 172, 182, 182, 186, 195, 236, 236]}, "(ζ, ζ, 0)": {"ζ = 0": [0, 0, 0, 148, 148, 148, 162, 162, 162, 249, 249, 249], "ζ = 1/8*": [43, 55, 82, 143, 149, 153, 163, 164, 167, 242, 245, 245], "ζ = 1/4*": [79, 100, 132, 138, 153, 156, 161, 168, 185, 228, 237, 238], "ζ = 3/8*": [102, 121, 125, 140, 154, 164, 164, 171, 201, 227, 227, 233], "ζ = 1/2": [105, 125, 131, 131, 145, 167, 172, 172, 206, 223, 232, 232]}, "(ζ, ζ, ζ)": {"ζ = 0": [0, 0, 0, 148, 148, 148, 162, 162, 162, 249, 249, 249], "ζ = 1/8*": [56, 56, 101, 143, 143, 162, 162, 166, 166, 237, 244, 244], "ζ = 1/4": [94, 94, 130, 130, 157, 160, 165, 165, 200, 207, 242, 242], "ζ = 3/8*": [99, 99, 118, 118, 145, 155, 155, 155, 184, 241, 249, 249], "ζ = 1/2": [91, 91, 112, 112, 112, 153, 153, 153, 190, 252, 252, 252]}}, "density_of_states": {"bin_width_cm-1": 20, "percent_of_modes": [0, 0, 1, 1, 5, 11, 14, 16, 20, 7, 3, 14, 9]}, "mean_frequency_cm-1": 166, "mean_frequency_by_element_cm-1": {"Nb": 192, "Zn": 157}, "debye_temperature_of_the_mean_frequency_K": 318, "widest_gap_cm-1": 0, "zero_point_energy_meV_per_atom": 30.8, "vibrational_free_energy_meV_per_atom": {"50 K": 31, "100 K": 27, "200 K": 10, "298 K": -19, "600 K": -149, "1000 K": -382}, "vibrational_entropy_J_per_K_mol_atoms": {"50 K": 2.2, "100 K": 9.8, "200 K": 23.3, "298 K": 32.4, "600 K": 49.3, "1000 K": 62.0}, "isochoric_heat_capacity_J_per_K_mol_atoms": {"50 K": 6.1, "100 K": 15.9, "200 K": 22.0, "298 K": 23.6, "600 K": 24.6, "1000 K": 24.8}, "isochoric_specific_heat_at_298_K_J_per_g_K": 0.326, "mean_on_site_force_constant_N_per_m": {"Nb": 218, "Zn": 102}, "rms_displacement_along_one_axis_at_298_K_Å": {"Nb": 0.059, "Zn": 0.078}, "rms_displacement_along_one_axis_at_0_K_Å": {"Nb": 0.033, "Zn": 0.042}}, "ground_state": {"method": "r²SCAN", "program": "dft", "energy_above_hull_meV_per_atom": 0, "magnetic_order": "none"}, "notes_on_the_results": {"notes": ["The zone's boundary is listed only where a wave doubles the cell. The softest mode there has 100% of its kinetic energy on Zn. Zn moves furthest.", "The spectrum has no gap wider than 6 cm⁻¹."]}, "run_times": {"this_property": ["r²SCAN single point (4 atoms, 3,456 k-points): 11 s on 4 vCPUs (AMD EPYC).", "r²SCAN single point, 8 runs: from 23 s (4 atoms, 3,456 k-points) to 97 s (16 atoms, 864 k-points) on 16 vCPUs (AMD EPYC), summing to 6.3 min.", "phonopy, phonon spectrum and thermal properties from given force constants (4 atoms): 2 s on 4 vCPUs (AMD EPYC).", "phonopy, phonon density of states from given force constants (4 atoms): 2 s on 4 vCPUs (AMD EPYC).", "phonopy, phonon dispersion from given force constants (4 atoms): 2 s on 4 vCPUs (AMD EPYC).", "Together these used 1.7 vCPU-hours."]}}